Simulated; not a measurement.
{"formula": "Tl2PbNpI8", "space_group": "P2/m", "property": "Mössbauer parameters", "of": {"nucleus": "237Np"}, "method": {"name": "r²SCAN", "program": "dft", "known_error": "In our tests its isomer shifts missed 6 measured ones by 6 mm/s on average, of a range of 92."}, "notes": ["The parameters are for atoms at rest. They are calculated with harder PAW data than usual. Velocities are for the γ ray of 59.54 keV. They are calculated without the U, on the structure and in the magnetic order that r²SCAN+U gave. The coupling is eQVzz, for the ground level's tabulated quadrupole moment Q of +3886 mb (Stone, IAEA, INDC(NDS)-0833, 2021).", "The isomer shift is against NpAl₂, from the density at the nucleus by a straight line that is fitted to the measured shifts of 6 sites. So few sites, of which only one is in a metal, make the known error itself unsure. The one of Np(VI) was missed by 16 mm/s when it was left out of the fit. We haven't compared this nucleus's calculated couplings with measured ones.", "Spin–orbit coupling is left out, which can move the gradients at and beside Tl, Pb, Np and I. In our tests it moved some heavy elements' by next to nothing, and Bi's in Bi₂Se₃ by over half.", "The gradients are those of the magnetic state, whose order, uneven filling of the orbitals or slight distortion can give a site a gradient or an asymmetry that the structure's symmetry forbids.", "The remaining notes are on the crystal's structure and ground state.", "The ground state's moments on neptunium are the spins alone, without the orbital moments that spin–orbit coupling brings. The real moments on neptunium, and their order, may be quite different, or they may vanish.", "r²SCAN+U can choose the wrong magnetic order, or give one to a crystal that really has none."], "caution": "The crystal's structure or ground state is in some doubt; see the notes after the results.", "structure": {"cell": {"a": 7.466, "b": 9.377, "c": 8.174, "beta": 90.87}, "sites": [["Tl", "2i", 0, 0.2463, 0], ["Pb", "1g", 0.5, 0, 0.5], ["Np", "1h", 0.5, 0.5, 0.5], ["I", "2m", 0.2588, 0, 0.1735], ["I", "2n", 0.2935, 0.5, 0.1878], ["I", "4o", 0.2587, 0.2671, 0.6336]], "relaxed_in": "r²SCAN+U (U = 1 eV on Np)", "starting_structure": "a calculated one from the Alexandria database"}, "values": {"sites": {"Np": {"isomer_shift_mm_per_s": 3, "quadrupole_coupling_mm_per_s": null}}}, "ground_state": {"method": "r²SCAN+U", "program": "dft", "energy_above_hull_meV_per_atom": 60, "magnetic_order": "antiferromagnetic", "kind_of_order_is_decided_in_this_method": false}, "notes_on_the_results": {"notes": ["At Np the calculation gives a quadrupole coupling eQVzz of −14.60 mm/s, from Vzz = −7.46 towards a neighbouring I and η = 0.85, with Vzz in 10²¹ V/m².", "No quadrupole coupling is given as a value, since the f shell may be partly filled, and this calculation can't be relied on for which of its orbitals are filled.", "No hyperfine field is given, since at Np it usually comes mostly from the 5f electrons' orbital moment, which needs spin–orbit coupling.", "The remaining notes are on the crystal's structure and ground state.", "The magnetic order is undecided, since the lowest states are too close to rank with confidence. The spins lie 7.5 Å or more apart and hardly couple, so they would be paramagnetic at all but the lowest temperatures.", "The gap depends on the order: in r²SCAN+U and on the same k-points, another state, with a net moment of 3.0 μB per formula unit, has a gap that is 0.10 eV narrower.", "The electrons with a U may settle in several states, and this is the lowest that a search found in this cell.", "The ground state's band edges weren't searched for again with spin–orbit coupling, so its gap with that may be too wide."]}, "run_times": {"this_property": ["r²SCAN single point, 2 runs (24 atoms, spin-polarised): 2.7 min (12 k-points) and 4.9 min (36 k-points) on 16 vCPUs (Intel Xeon).", "r²SCAN single point with electric field gradients (24 atoms, 36 k-points, spin-polarised, 800 eV cutoff): 18 min on 16 vCPUs (Intel Xeon).", "Together these used 6.8 vCPU-hours."]}}